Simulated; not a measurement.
{"formula": "Ca3Cu2Ni(PO4)4", "space_group": "P2_1", "property": "magnetic ground state among collinear orders", "method": {"name": "r²SCAN+U (U = 3 eV on Cu and 2.4 eV on Ni)", "program": "dft", "known_error": "On oxides and halides with a U in our tests, it told rightly whether a magnet has a net moment or is an antiferromagnet in 158 of 184, missed measured ordered moments by 0.3 μB on average, and gave an order to 10 of 11 that really have none. Its competing phases and elements may have used any of our builds. Put on one zero, their energies agreed within 0.13 meV per atom in nine of ten, but about one magnetic run in fifty ended in another state."}, "notes": ["The moments are spins alone, and a site's is that within a sphere whose radius is about 0.4 of its atom's shortest bond.", "A label such as Cu1 counts that element's sites, in the structure's order.", "In our tests on ten oxides and oxychlorides of divalent Cu, the gap in r²SCAN with a U missed measured ones by 0.4 eV on average, and was from 1.0 too narrow to 0.4 too wide.", "Where Cu is beyond divalent, the gap and the moments can be false: r²SCAN with a U gave both to LaCuO₃, whose films are paramagnetic metals (Wang et al., arXiv:2504.07369, 2025)."], "caution": "Some of these results are doubtful; see the notes after them.", "values": {"magnetic_order": "ferrimagnetic", "kind_of_order_is_decided_in_this_method": false, "net_moment_μB_per_formula_unit": 2.0, "magnetisation_T": 0.073, "site_moments_μB": {"Cu1": 0.74, "Cu2": -0.72, "Ni": 1.7, "O2": 0.04, "O3": 0.04, "O5": -0.04, "O6": 0.06, "O7": -0.03, "O11": 0.03, "O12": -0.06, "O13": 0.04, "O14": 0.04}, "list_of_orders": [{"order": "spins opposed in none of the Cu2–Ni pairs at 3.29 Å, all of the Cu1–Cu2 pairs at 3.53 Å, half of the Cu1–Cu1 pairs at 4.80 Å, half of the Ni–Ni pairs at 4.80 Å and none of the Cu1–Ni pairs at 6.56 Å", "energy_meV_per_magnetic_atom": -3.6}, {"order": "spins opposed in all of the Cu2–Ni pairs at 3.29 Å, all of the Cu1–Cu2 pairs at 3.53 Å, none of the Cu1–Cu1 pairs at 4.80 Å, all of the Ni–Ni pairs at 4.80 Å and none of the Cu1–Ni pairs at 6.56 Å", "energy_meV_per_magnetic_atom": -2.8}, {"order": "the ground state's order (spins opposed in all of the Cu2–Ni pairs at 3.29 Å, all of the Cu1–Cu2 pairs at 3.53 Å, none of the Cu1–Cu1 pairs at 4.80 Å, none of the Ni–Ni pairs at 4.80 Å and none of the Cu1–Ni pairs at 6.56 Å)", "energy_meV_per_magnetic_atom": -2.8}, {"order": "Cu opposed to Ni (spins opposed in all of the Cu2–Ni pairs at 3.29 Å, none of the Cu1–Cu2 pairs at 3.53 Å, none of the Cu1–Cu1 pairs at 4.80 Å, none of the Ni–Ni pairs at 4.80 Å and all of the Cu1–Ni pairs at 6.56 Å)", "energy_meV_per_magnetic_atom": -0.1}, {"order": "parallel spins", "energy_meV_per_magnetic_atom": 0}]}, "structure": {"cell": {"a": 8.837, "b": 4.897, "c": 14.772, "beta": 94.29}, "sites": [["Ca", "2a", 0.2161, 0, 0.0169], ["Ca", "2a", 0.2542, 0.976, 0.7498], ["Ca", "2a", 0.2889, 0.9321, 0.4859], ["Cu", "2a", 0.0698, 0.4464, 0.3698], ["Cu", "2a", 0.2516, 0.9634, 0.252], ["Ni", "2a", 0.4177, 0.5113, 0.1273], ["P", "2a", 0.094, 0.4483, 0.1562], ["P", "2a", 0.1267, 0.463, 0.5896], ["P", "2a", 0.3731, 0.5047, 0.9064], ["P", "2a", 0.4048, 0.4804, 0.3452], ["O", "2a", -0.0019, 0.3742, 0.0711], ["O", "2a", 0.0051, 0.4193, 0.2408], ["O", "2a", 0.0384, 0.0484, 0.396], ["O", "2a", 0.143, 0.1539, 0.6092], ["O", "2a", 0.1669, 0.7362, 0.1493], ["O", "2a", 0.1604, 0.5092, 0.4886], ["O", "2a", 0.2365, 0.2539, 0.1649], ["O", "2a", 0.2444, 0.6339, 0.6433], ["O", "2a", 0.263, 0.3712, 0.837], ["O", "2a", 0.257, 0.6624, 0.3346], ["O", "2a", 0.3178, 0.4501, 0.0024], ["O", "2a", 0.3501, 0.1808, 0.3511], ["O", "2a", 0.3768, 0.8224, 0.8939], ["O", "2a", 0.4627, 0.8994, 0.0978], ["O", "2a", 0.4899, 0.5298, 0.2602], ["O", "2a", 0.4932, 0.5683, 0.4318]], "relaxed_in": "r²SCAN+U (U = 3 eV on Cu and 2.4 eV on Ni)", "starting_structure": "a calculated one from the Materials Project"}, "ground_state": {"method": "r²SCAN+U", "program": "dft", "energy_above_hull_meV_per_atom": 0}, "notes_on_the_results": {"notes": ["By their coarse meshes of k-points, the list's energies can be several meV off.", "The magnetic order is undecided, since the lowest states are too close to rank with confidence. One of them has opposed spins and no net moment, and the values are for another. Spins are opposed in all of the Cu2–Ni pairs at 3.29 Å and in all of the Cu1–Cu2 pairs at 3.41 Å.", "No state is clearly lower than this one, of those found from 43 collinear starts. The list's distances and energies, per Cu or Ni atom, are from rougher runs with fewer k-points, on the structure relaxed from parallel spins. With the full k-points, and relaxed only where that promised a gain, this state lies 2.8 meV per Cu or Ni atom below parallel spins. Relaxing this order promised next to no gain, so its structure is the one to which the parallel start relaxed. The gap depends on the order: in r²SCAN+U and on the same k-points, another state, with opposed spins and no net moment, has a gap that is 0.13 eV wider. The list leaves out further states, from −2.8 up.", "The electrons with a U may settle in several states, and this is the lowest that a search found in this cell."]}}